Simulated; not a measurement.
{"formula": "SrGe", "space_group": "Cmcm", "property": "optical response and colour of a metal", "method": {"name": "r²SCAN", "program": "dft", "known_error": "In our tests on 21 metals, its reflectance near 633 nm missed the measured one by 4 percentage points in the median, but by 19 to 28 in copper, TiN and AuAl₂, and in an earlier test by 38 in VN."}, "notes": ["The spectrum is that of independent particles, without local fields or spin–orbit coupling. The free electrons' damping isn't calculated, but taken as 0.1 eV. The transitions between bands are smeared by 0.1 eV, and their lifetimes, which would smooth peaks and dips, are left out.", "A reflectance is a flat surface's at normal incidence, and the colour is that of its mirror reflection in daylight. They and ε are means over polarisations. The film is free-standing and has that mean ε, and the sunlight is AM1.5G. The sphere is far smaller than the wavelength, and a value for a range is a mean over photon energy.", "The lowest plasmon is taken as the first energy at which ε₁ rises through zero with an ε₂ under 2, or under 5 if that zero is sharp. The strongest peak of energy loss can lie far higher. Over 8 eV ε₁ often grazes zero, so the plasmon can be many eV wide, and another zero could have counted. Its energy hasn't been tested against measurement.", "The remaining notes are on the crystal's structure and ground state.", "A crystal with this formula and space group has been made, but this one began from another, predicted structure, and needn't have the same arrangement of atoms."], "values": {"unscreened_plasma_energy_of_free_electrons_eV": 2.18, "least_unscreened_plasma_energy_over_polarisations_eV": 1.45, "polarisation_of_plasmon_and_onset": "along a", "lowest_plasmon_eV": 12.19, "interband_onset_eV": null, "reflectance_percent": {"450 nm": 45, "550 nm": 39, "633 nm": 38, "650 nm": 38}, "permittivity_at_633_nm": {"ε1": 12, "ε2": 11}, "interband_ε2": {"0.5 eV": 8.8, "0.75 eV": 8.6, "1 eV": 7.4, "1.25 eV": 4.0, "1.5 eV": 6.5, "2 eV": 11, "3 eV": 12, "5 eV": 6.3}, "colour_CIELAB": {"L*": 69, "a*": 2, "b*": -5, "C*": 5}, "sunlight_absorbed_by_an_opaque_piece_percent": 62, "daylight_through_a_10_nm_film_percent": 33, "width_of_hyperbolic_range_eV": 0.14, "absorption_of_a_small_sphere_in_water_um2_per_um3": {"400 to 700 nm": 10, "700 to 1350 nm": 5.8}, "mean_interband_ε2_from_800_to_2500_nm": 6.7}, "structure": {"cell": {"a": 4.819, "b": 13.966, "c": 6.86}, "sites": [["Sr", "4c", 0, 0.0447, 0.25], ["Sr", "4c", 0, 0.7748, 0.25], ["Ge", "8f", 0, 0.4079, 0.0621]], "relaxed_in": "r²SCAN", "starting_structure": "a calculated one from the Alexandria database"}, "ground_state": {"method": "r²SCAN", "program": "dft", "energy_above_hull_meV_per_atom": 18, "magnetic_order": "none"}, "notes_on_the_results": {"notes": ["The free electrons' plasma energy is 2.18 eV (2.7 along a, 1.5 along b and 2.2 along c). The plasmon is given for light polarised along a, where the crystal conducts best. That polarisation's ε₁ first rises through zero at 1.10 eV, but with an ε₂ of 3.1 that is too damped to count as a plasmon. With such a loss a zero counts only if its width is under a fifth of its energy, and this one's width is 0.33 eV. The lowest zero that is sharp, or has little loss, is the plasmon at 12.19 eV.", "Up to 8 eV, the mean ε₂ of the transitions between bands has a local peak of 17 at 3.3 eV. For light polarised along a, the ε₂ of the transitions between bands is already over 1 at 0.3 eV, the lowest energy that is looked at, so no onset is given. A clear window, in which it stays under 1 just above the plasmon, is looked for only where the plasmon lies under 5 eV.", "At 633 nm, by axis, ε is 9.4 + 5.1i along a, 11 + 13i along b and 16 + 15i along c. Depending on the polarisation, it reflects 30% along a, 41% along b and 45% along c, a contrast of 15 points.", "Between 0.5 and 5 eV, a small sphere of it in water absorbs with its most prominent peak at 0.99 eV, where its cross-section for each volume is 10 μm² per μm³ and ε is −2.2 + 3.9i for the polarisation that absorbs most. By 5 eV that cross-section has risen further, to 79. The sphere's plasmon needs ε₁ near −3.5 and a small ε₂.", "From 0.56 eV to 0.70 eV the crystal is hyperbolic: ε₁ is negative for one polarisation and positive for another, and in both larger in size than ε₂. The loss matters least at 0.63 eV, where ε is −17 + 9.4i along a, 15 + 13i along b and −2.7 + 5.7i along c. Its lower end is set by the positive ε₁, and just beyond it ε is 12 + 12i along b. Its upper end is set by the positive ε₁, and just beyond it ε is 16 + 17i along b.", "The remaining notes are on the crystal's structure and ground state.", "The crystal lies 18 meV per atom above another structure of this formula, a measured one (COD 2311053) in space group Cmcm too but with its atoms arranged differently."]}, "run_times": {"this_property": ["r²SCAN single point with independent-particle optics (8 atoms, 320 k-points, 80-point k-mesh for the optics, 132 bands, k·p interpolation between the k-points): 2.0 min on 4 vCPUs (Intel Xeon)."]}}